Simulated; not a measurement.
{"formula": "FeNi2Rh9", "space_group": "P4/mmm", "property": "Bader charges", "method": {"name": "r²SCAN, with Bader's analysis of the density", "program": "our DFT code", "known_error": "In our tests on over 100 crystals, our DFT code's and VASP's mean charges of an element differed by 0.01 e in the median, and by about 0.3 e at most, in perchlorates, where our DFT code's match a calculation with all the electrons."}, "notes": ["Sites are numbered by element in the order of the structure's list, and are given only where an element's atoms differ by 0.05 e or more.", "A Bader charge is not an oxidation state: in a salt it's usually smaller, and in an alloy it also counts how the atoms share the space.", "Our own script averages the atoms' charges, and gives any maximum of the density on a bond between two like atoms of a non-metal or metalloid to those atoms.", "Electrons between the atoms, as in an electride, count as an atom's unless the density has a maximum there.", "The remaining notes are on the crystal's structure and ground state.", "r²SCAN puts the magnetic metals Cr, Fe and Co too low in energy beside many of their compounds, so one that has been made can seem unstable, most of all where that element is among its competing phases.", "r²SCAN can give a metal moments that are too large, or that the real one lacks, and can choose the wrong order."], "values": {"mean_charges_e": {"Fe": 0.79, "Ni": 0.28, "Rh": -0.15}, "charges_of_unlike_sites_e": {"Rh1": -0.25, "Rh2": -0.09, "Rh3": -0.1, "Rh4": -0.18}, "mean_basin_volumes_Å3": {"Fe": 9.8, "Ni": 10.3, "Rh": 14.3}}, "structure": {"cell": {"a": 3.758, "c": 11.264}, "sites": [["Fe", "1a", 0, 0, 0], ["Ni", "2g", 0, 0, 0.3361], ["Rh", "1c", 0.5, 0.5, 0], ["Rh", "2e", 0, 0.5, 0.5], ["Rh", "2h", 0.5, 0.5, 0.3336], ["Rh", "4i", 0, 0.5, 0.1685]], "relaxed_in": "r²SCAN", "starting_structure": "a calculated one from the Alexandria database"}, "ground_state": {"method": "r²SCAN", "program": "our DFT code", "energy_above_hull_meV_per_atom": 29, "magnetic_order": "ferromagnetic"}, "run_times": {"this_property": ["Our DFT code, r²SCAN single point with Bader charges (12 atoms, 588 k-points, spin-polarised): 65 s on 16 vCPUs (Intel Xeon)."]}}